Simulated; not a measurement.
{"formula": "LaNiGa3", "space_group": "I-4m2", "property": "plasma frequency and Fermi velocity", "method": {"name": "r²SCAN", "program": "The DFT code and BoltzTraP2 26.3.1", "known_error": "In our tests on 28 metals, its plasma frequencies missed the measured ones by 13% in the median and were mostly too high, most of all in the magnets Fe and FeSn, at 1.7 and 2.6 times the measured."}, "notes": ["BoltzTraP2 interpolated the bands from 210 irreducible k-points. The sums over the Fermi surface are at 300 K, without spin–orbit coupling. The plasma frequency is Drude's, unscreened. All electrons are taken to have one mean free path λ, which isn't calculated. Correlations that make electrons heavier are left out."], "structure": {"cell": {"a": 4.23, "c": 10.395}, "sites": [["La", "2a", 0, 0, 0], ["Ni", "2c", 0, 0.5, 0.25], ["Ga", "2d", 0, 0.5, 0.75], ["Ga", "4e", 0, 0, 0.3766]], "relaxed_in": "r²SCAN", "starting_structure": "a calculated one from the Materials Project"}, "values": {"plasma_frequency_eV": 4.61, "rms_fermi_velocity_1e5_m_per_s": 5.77, "resistivity_times_mean_free_path_1e-16_ohm_m2": 14.0, "lowest_plasma_frequency_eV": 4.48, "highest_plasma_frequency_eV": 4.86, "resistivity_times_mean_free_path_along_best_axis_1e-16_ohm_m2": 12.9, "resistivity_times_mean_free_path_along_worst_axis_1e-16_ohm_m2": 14.6}, "ground_state": {"method": "r²SCAN", "program": "dft", "energy_above_hull_meV_per_atom": 71, "magnetic_order": "none"}, "notes_on_the_results": {"notes": ["The plasma frequency is 4.48 eV in the ab plane and 4.86 along c, with a root mean square of 4.61. On their own k-mesh, these sums have 0.45 states per eV and atom at the Fermi level.", "The resistivity times λ is 14.6 × 10⁻¹⁶ Ω m² in the ab plane and 12.9 along c, with a harmonic mean of 14.0.", "The remaining notes are on the crystal's structure and ground state.", "The crystal lies 71 meV per atom above another structure of this formula, one from OQMD in space group I4mm."]}, "run_times": {"this_property": ["r²SCAN single point with band energies, 3 runs (5 atoms, 512 k-points): from 13 s (bands at 89 k-points) to 33 s (bands at 320 k-points) on 4 vCPUs (AMD EPYC), summing to 63 s.", "BoltzTraP2, band interpolation and Boltzmann transport, 2 runs (5 atoms, 4 bands): 5 s (89 irreducible k-points) and 6 s (210 irreducible k-points) on 4 vCPUs (AMD EPYC).", "Together these used 4.9 vCPU-minutes."]}}